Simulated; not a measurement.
{"step": "H in the N vacancy → the vacancy + H on a nearby anion, in a cell of charge +2", "site": "a vacancy of N", "place": "5.9 Å into the GaN from interface 2, the N face, (000-1), of GaN under SiO₂", "stack": "SiO₂ on the polar faces of GaN", "series": ["the reactions of one N vacancy (at N68, a vacancy of N) in a stack of SiO₂ on the polar faces of GaN, by the reagent", "the step H in the N vacancy → the vacancy + H on a nearby anion, in a cell of charge +2, at the N vacancy of GaN in a stack of SiO₂ on the polar faces of GaN, by its depth at interface 1, the Ga face, (0001), of GaN under SiO₂"], "model": "The clean cell has 266 atoms and is 11.5 × 11.5 Å in the plane. It repeats 12 Å of GaN and 13 Å of amorphous SiO₂, with no vacuum. In the plane the GaN has r²SCAN's lattice constant (a = 3.184 Å). The film is one small, fully bonded network of about 2.3 g/cm³, which stands in for the glass. Interface 1 has 12 Ga–O bonds to the film. Interface 2 has seven N–Si and four N–Ga bonds to the film, with four Ga atoms in the film beside it. Both faces' bonding was chosen by counting electrons, to fill every bond and to offset the crystal's polarisation. The cell has one threefold Ga atom and three threefold O atoms. The cell is one of 48 networks that were annealed by switching bonds under a model of springs, with six H atoms on chosen sorts of site. The learned potential PET-MAD relaxed the lowest, and r²SCAN chose among eight for a low energy, a clean gap, a small field in the channel and a usual density. The cell was aged until 47 anneals and pushes with PET-MAD proposed nothing that r²SCAN put 0.01 eV lower. r²SCAN then relaxed its atoms and its period. A real interface has many local structures, and this is only one.", "method": "Plane-wave PAW DFT in our DFT code, with waves that fade out about a cutoff of 510 eV and end at 561, the one k-point (¼, ¼, ¼) and 0.01 eV of Gaussian smearing. A model of springs sketched routes for this step, with its possible partners and the sides from which they meet. A learned potential followed those, and proposed 4 routes. The meta-GGA r²SCAN took a single point at each one's top, and relaxed the ends of each, with all atoms free in a fixed lattice. It ran a climbing-image nudged elastic band of five inner images on 3 of them, and the one with about the lowest top is given, with a preference for the named bonds and for low ends. The screened hybrid HSE06 then relaxed that route's ends and band again. The values in the double range-separated hybrid HISS are single points on HSE06's structures. A charge's periodic images are removed by this study's own solution of Komsa and Pasquarello's model for layered dielectrics. A band edge is the bulk's in the same functional, lined up by the potential in its layer. Every functional's start, top and end were solved with a search for lower electronic states. This is one step at one site of one model, and another mechanism can be lower. The energies have no vibrations, tunnelling or temperature.", "known_errors": "Against 10 measured activation energies of H₂'s reaction with dangling bonds and of the H's loss, with zero-point terms, HSE06 was 0.35 eV off on average (16% of their size). That missed our marks, but beat predicting no change between like cases. The others' mean misses were: HISS 0.36 eV (17%), r²SCAN 0.39 eV (18%). At the Si and Ge of a channel, its barriers counted from H₂ in the gas were on average 0.33 eV too low (21%), and its energies to free an H atom 0.48 eV too high (18%). Some of the measured barriers count from H₂ dissolved in the oxide, which could move that first error by 0.1 eV (6%) either way. Those are all in Si, SiGe, SiC or SiO₂, and no other material's, passivant's or step's energy was checked. In 162 cases drawn at random, a wider search from another seed found a top over 0.1 eV lower in r²SCAN for 11, by up to 1.05 eV (65% of its barrier). In 124 cases, VASP's r²SCAN barrier on the same structures differed by 0.01 eV on average (0.9%).", "notes": ["The two paths differ in whether Ga53–Ga80 changes, so some of the functionals' spread may come from that."], "conventions": "The reaction energy is the end's less the start's. Each is this route's own local minimum, with the reactants or the products side by side, and their lowest form can lie well under it. Atoms keep their numbers in the clean stack, but for added ones and the site's own H, which follow those, and z runs across the layers. Each near atom is given in one periodic image, so a bond may cross the cell's edge. An IAO charge is an atom's charge in our DFT code's intrinsic atomic orbitals. This thin cell's gap is wider than the bulk's, so it can hold a carrier on atoms that it would leave in a thick layer.", "bonds_in_HSE06": {"broken": ["Ga80–N95"], "formed": ["N35–Ga80", "N95–H267"]}, "barrier_eV": {"HSE06": 2.25, "HISS": 2.53, "r²SCAN": 2.2}, "reverse_barrier_eV": {"HSE06": 1.37, "HISS": 1.48, "r²SCAN": 1.29}, "reaction_energy_eV": {"HSE06": 0.89, "HISS": 1.05, "r²SCAN": 0.91}, "agreement_of_the_functionals": {"spread_of_the_barrier": "0.33 eV, or 15% of HSE06's barrier", "all_give_the_reaction_energy_one_sign": true}, "paths": {"HSE06": {"distance_along_it_angstrom": [0.0, 0.58, 1.03, 1.64, 2.16, 2.78, 3.31], "uncorrected_energy_eV": [0.0, 0.24, 0.99, 2.26, 1.39, 1.0, 0.9], "lengths_angstrom": {"N35–Ga80": [3.19, 3.2, 3.14, 2.97, 2.79, 2.41, 2.26], "Ga80–N95": [1.89, 1.9, 1.94, 2.04, 2.21, 2.77, 2.96], "Ga80–H267": [2.14, 1.87, 1.75, 1.69, 1.84, 1.93, 1.97], "N95–H267": [3.04, 2.6, 2.17, 1.5, 1.05, 1.02, 1.01]}}, "r²SCAN": {"distance_along_it_angstrom": [0.0, 0.51, 1.03, 1.64, 2.17, 2.76, 3.26], "uncorrected_energy_eV": [0.0, 0.17, 0.99, 2.21, 1.39, 1.01, 0.93], "lengths_angstrom": {"N35–Ga80": [3.2, 3.21, 3.15, 2.97, 2.77, 2.42, 2.28], "Ga53–Ga80": [3.66, 3.69, 3.62, 3.41, 3.13, 2.76, 2.65], "Ga80–N95": [1.89, 1.9, 1.95, 2.05, 2.27, 2.78, 2.96], "Ga80–H267": [2.14, 1.91, 1.73, 1.68, 1.83, 1.91, 1.96], "N95–H267": [3.04, 2.66, 2.16, 1.5, 1.05, 1.02, 1.01]}}}, "hydrogen's_vibrations_in_r²SCAN": {"moving_atoms_with_all_others_held": ["H267"], "harmonic_modes_per_cm": {"start": [657, 718, 749], "top": ["1379i", 623, 1642], "end": [654, 694, 3374]}, "zero_point_energy_to_add_eV": {"barrier": {"H": 0.009, "D": 0.006}, "reverse_barrier": {"H": -0.152, "D": -0.108}, "reaction_energy": {"H": 0.161, "D": 0.114}}}, "rates": {"about": "Estimates as (kT/h) exp(−barrier/kT), with any zero-point term above, and with no entropy or tunnelling. They are for atoms that already lie as at that end, so the supply of a reactant isn't in them. A barrier under 0.15 eV has none, nor has a path with no top between its ends, or an end that is held or that lies over a dip. The isotope ratio is from the harmonic partition functions of the modes above. An error of 0.1 eV is a factor of 18 at 125 °C, and of 6 at 400 °C.", "forward at 125 °C": {"log10_per_second": {"HSE06": -15.7, "HISS": -19.2, "r²SCAN": -15.0}, "spread_in_decades": 4.2, "rate_over_that_with_D_for_every_moving_H": 1.1}, "forward at 400 °C": {"log10_per_second": {"HSE06": -3.8, "HISS": -5.9, "r²SCAN": -3.4}, "spread_in_decades": 2.5, "rate_over_that_with_D_for_every_moving_H": 1.3}, "reverse at 125 °C": {"log10_per_second": {"HSE06": -2.5, "HISS": -3.9, "r²SCAN": -1.5}, "spread_in_decades": 2.4, "rate_over_that_with_D_for_every_moving_H": 4.0}, "reverse at 400 °C": {"log10_per_second": {"HSE06": 4.0, "HISS": 3.2, "r²SCAN": 4.6}, "spread_in_decades": 1.4, "rate_over_that_with_D_for_every_moving_H": 2.4}}, "electrons_in_HSE06": {"gap of GaN, eV": 3.21, "start": {"iao_charges": {"H267": -0.17, "Ga86": 0.81, "Ga83": 0.82, "Ga80": 0.84, "Ga53": 0.88, "N95": -0.85}, "localised orbitals over the valence edge of GaN": [{"eV": 3.18, "spin": "both", "filling": 0.0, "largest_shares": {"H267": 0.1, "Ga80": 0.09, "Ga86": 0.06, "N64": 0.03}}]}, "top": {"iao_charges": {"H267": 0.15, "Ga86": 0.7, "Ga83": 0.72, "Ga80": 0.73, "Ga53": 0.85, "N95": -0.81}, "localised orbitals over the valence edge of GaN": [{"eV": -0.41, "spin": "both", "filling": 1.0, "largest_shares": {"N95": 0.09, "H267": 0.09, "H156": 0.07, "H155": 0.06}}, {"eV": 2.74, "spin": "both", "filling": 0.0, "largest_shares": {"Ga53": 0.16, "H267": 0.13, "N95": 0.11, "Ga86": 0.07}}]}, "end": {"iao_charges": {"H267": 0.24, "Ga86": 0.77, "Ga83": 0.77, "Ga80": 0.53, "Ga53": 0.76, "N95": -0.79}, "localised orbitals over the valence edge of GaN": [{"eV": 2.94, "spin": "both", "filling": 0.0, "largest_shares": {"Ga86": 0.15, "Ga80": 0.12, "Ga83": 0.11, "N35": 0.04}}]}}, "ends_in_HSE06": {"start": [{"atom": "H267", "bonds_angstrom": {}}, {"atom": "Ga86", "bonds_angstrom": {"N70": 1.901, "N73": 1.903, "N101": 1.905}, "bond_angles_degrees": [111.6, 115.5, 115.9]}, {"atom": "Ga83", "bonds_angstrom": {"N65": 1.9, "N98": 1.902, "N71": 1.903}, "bond_angles_degrees": [112.9, 115.5, 115.6]}, {"atom": "Ga80", "bonds_angstrom": {"N95": 1.887, "N67": 1.891, "N64": 1.894}, "bond_angles_degrees": [113.2, 114.5, 115.5]}, {"atom": "Ga53", "bonds_angstrom": {"N41": 1.873, "N35": 1.875, "N38": 1.877}, "bond_angles_degrees": [117.9, 118.3, 118.7]}, {"atom": "N95", "bonds_angstrom": {"Ga80": 1.887, "Ga113": 1.956, "Ga112": 1.973, "Ga109": 1.975}, "bond_angles_degrees": [104.5, 105.7, 108.2, 108.3, 110.8, 119.2]}], "end": [{"atom": "H267", "bonds_angstrom": {"N95": 1.009}}, {"atom": "Ga86", "bonds_angstrom": {"N70": 1.909, "N73": 1.918, "N101": 1.922}, "bond_angles_degrees": [110.5, 114.1, 114.9]}, {"atom": "Ga83", "bonds_angstrom": {"N65": 1.909, "N71": 1.919, "N98": 1.921}, "bond_angles_degrees": [111.3, 113.5, 115.0]}, {"atom": "Ga80", "bonds_angstrom": {"N64": 1.929, "N67": 1.934, "N35": 2.259}, "bond_angles_degrees": [90.2, 91.1, 111.8]}, {"atom": "Ga53", "bonds_angstrom": {"N41": 1.882, "N38": 1.884, "N35": 1.944}, "bond_angles_degrees": [114.9, 115.0, 117.0]}, {"atom": "N95", "bonds_angstrom": {"H267": 1.009, "Ga113": 1.946, "Ga112": 1.954, "Ga109": 1.957}, "bond_angles_degrees": [99.7, 103.4, 110.4, 112.8, 113.9, 115.0]}]}, "near_atoms_in_HSE06_angstrom": {"start": {"H267": [0.16, 0.67, -1.29], "N95": [-0.32, -1.14, 1.12], "Ga80": [-0.35, -1.34, -0.76], "Ga113": [0.1, 0.61, 1.88], "Ga86": [2.03, 1.19, -0.73], "Ga83": [-1.29, 2.02, -0.74], "N101": [1.86, 1.14, 1.17], "N98": [-1.17, 1.9, 1.15], "N67": [1.02, -2.45, -1.45], "N64": [-2.08, -1.66, -1.44], "Ga112": [1.02, -2.43, 1.77], "Ga109": [-2.13, -1.65, 1.7], "N70": [3.19, -0.12, -1.48], "N100": [2.76, -1.92, 1.08], "N65": [-2.92, 1.39, -1.5], "Ga53": [0.16, 0.64, -3.81], "N128": [0.06, 0.59, 3.86], "N73": [2.33, 2.9, -1.49], "N71": [-0.72, 3.67, -1.5], "N35": [-0.29, -1.18, -3.95], "Ga52": [1.05, -2.47, -3.4], "Ga49": [-2.09, -1.68, -3.4], "Ga79": [0.6, -4.26, -0.81], "Ga77": [-2.53, -3.5, -0.83], "N124": [-2.17, -1.61, 3.57], "N127": [0.96, -2.41, 3.7], "Ga140": [-0.44, -1.25, 4.36]}, "top, those over 0.1 Å from the start": {"H267": [0.0, 0.0, 0.0], "N95": [-0.29, -1.03, 1.04], "Ga80": [-0.35, -1.34, -0.97], "Ga113": [0.12, 0.7, 1.98], "Ga86": [1.94, 1.14, -0.73], "Ga83": [-1.23, 1.94, -0.74]}, "end, those over 0.1 Å from the start": {"H267": [-0.17, -0.99, 0.35], "N95": [-0.3, -1.12, 1.34], "Ga80": [-0.28, -0.99, -1.62], "Ga113": [0.11, 0.67, 1.97], "Ga53": [0.17, 0.69, -3.64], "Ga52": [1.1, -2.54, -3.45], "Ga49": [-2.19, -1.72, -3.47]}}, "other_routes_in_r²SCAN": ["Its top lies 0.02 eV over the given one's.", "Its top lies 0.03 eV over the given one's."], "run_times": ["r²SCAN relaxation in our DFT code (266 atoms): 59 s on 16 vCPUs (AMD EPYC).", "r²SCAN single point with a search for lower states in our DFT code, 4 runs (266 atoms): 157 to 228 s each on 16 vCPUs (AMD EPYC).", "sketches of the reaction's routes from a model of springs: 4 s on 2 vCPUs (AMD EPYC).", "searches for saddles and their ends with a learned potential, and not DFT (266 atoms): 71 s on one shared H100.", "r²SCAN single point in our DFT code, 4 runs (266 atoms): 43 to 108 s each on 16 vCPUs (AMD EPYC, Intel Xeon).", "r²SCAN relaxation of a reaction's end in our DFT code, 8 runs (266 atoms): 79 to 218 s each on 16 vCPUs (AMD EPYC, Intel Xeon).", "r²SCAN elastic band in our DFT code, 3 runs (266 atoms): 496 to 786 s each on 16 vCPUs (AMD EPYC, Intel Xeon).", "HSE06 relaxation in our DFT code (266 atoms): 371 s on 16 vCPUs (AMD EPYC).", "HSE06 single point with a search for lower states in our DFT code (266 atoms): 41 s on one H200.", "HSE06 relaxation of a reaction's end in our DFT code, 2 runs (266 atoms): 407 to 1,372 s each on 16 vCPUs (Intel Xeon, Intel Xeon 6975P-C).", "HSE06 elastic band in our DFT code (266 atoms): 2,281 s on 32 vCPUs (AMD EPYC).", "HSE06 single point with a search for lower states in our DFT code, 3 runs (266 atoms): 831 to 2,047 s each on 32 vCPUs (AMD EPYC, Intel Xeon).", "HISS single point with a search for lower states in our DFT code, 3 runs (266 atoms): 787 to 2,637 s each on 32 vCPUs (AMD EPYC, Intel Xeon).", "HISS single point with a search for lower states in our DFT code (266 atoms): 93 s on one H200.", "r²SCAN displacements of hydrogen in our DFT code, 3 runs (266 atoms): 228 to 655 s each on 16 vCPUs (AMD EPYC, Intel Xeon)."]}